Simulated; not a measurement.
{"formula": "Ni9SnGe2", "space_group": "P4/mmm", "property": "optical response and colour of a metal", "method": {"name": "r²SCAN", "program": "dft", "known_error": "In our tests on 21 metals, its reflectance near 633 nm missed the measured one by 4 percentage points in the median, but by 19 to 28 in copper, TiN and AuAl₂, and in an earlier test by 38 in VN."}, "notes": ["The spectrum is that of independent particles, without local fields or spin–orbit coupling. The free electrons' damping isn't calculated, but taken as 0.1 eV. The transitions between bands are smeared by 0.1 eV, and their lifetimes, which would smooth peaks and dips, are left out.", "A reflectance is a flat surface's at normal incidence, and the colour is that of its mirror reflection in daylight. They and ε are means over polarisations. The film is free-standing and has that mean ε, and the sunlight is AM1.5G. The sphere is far smaller than the wavelength, and a value for a range is a mean over photon energy.", "These are the figures of the magnetic order that is given, and can change much with that order. The plasma energy and colour can be far off if the moments are false.", "The lowest plasmon is taken as the first energy at which ε₁ rises through zero with an ε₂ under 2, or under 5 if that zero is sharp. The strongest peak of energy loss can lie far higher. Over 8 eV ε₁ often grazes zero, so the plasmon can be many eV wide, and another zero could have counted. Its energy hasn't been tested against measurement."], "caution": "The crystal's structure or ground state is in some doubt; see the notes after the results.", "values": {"unscreened_plasma_energy_of_free_electrons_eV": 1.92, "least_unscreened_plasma_energy_over_polarisations_eV": 1.78, "polarisation_of_plasmon_and_onset": "across c", "lowest_plasmon_eV": 17.63, "interband_onset_eV": null, "reflectance_percent": {"450 nm": 57, "550 nm": 67, "633 nm": 71, "650 nm": 72}, "permittivity_at_633_nm": {"ε1": -16, "ε2": 24}, "interband_ε2": {"0.5 eV": 30, "0.75 eV": 56, "1 eV": 84, "1.25 eV": 72, "1.5 eV": 52, "2 eV": 23, "3 eV": 8.7, "5 eV": 9.0}, "plasmonic_quality_−ε1/ε2_at_633_nm": 0.66, "colour_CIELAB": {"L*": 86, "a*": -1, "b*": 9, "C*": 9}, "sunlight_absorbed_by_an_opaque_piece_percent": 33, "daylight_through_a_10_nm_film_percent": 22, "width_of_hyperbolic_range_eV": 0.0, "absorption_of_a_small_sphere_in_water_um2_per_um3": {"400 to 700 nm": 19, "700 to 1350 nm": 2.4}, "mean_interband_ε2_from_800_to_2500_nm": 63}, "structure": {"cell": {"a": 3.594, "c": 10.714}, "sites": [["Ni", "1a", 0, 0, 0], ["Ni", "2e", 0, 0.5, 0.5], ["Ni", "2g", 0, 0, 0.3388], ["Ni", "4i", 0, 0.5, 0.1781], ["Sn", "1c", 0.5, 0.5, 0], ["Ge", "2h", 0.5, 0.5, 0.3379]], "relaxed_in": "r²SCAN", "starting_structure": "a calculated one from the Alexandria database"}, "ground_state": {"method": "r²SCAN", "program": "dft", "energy_above_hull_meV_per_atom": 9, "magnetic_order": "ferromagnetic", "kind_of_order_is_decided_in_this_method": false}, "notes_on_the_results": {"notes": ["The free electrons' plasma energy is 1.92 eV (2.0 across c and 1.8 along c). The plasmon is given for light polarised across c, where the crystal conducts best. That polarisation's ε₁ first rises through zero at 0.21 eV, but with an ε₂ of 54 that is too damped to count as a plasmon. The lowest zero that is sharp, or has little loss, is the plasmon at 17.63 eV.", "Up to 8 eV, the mean ε₂ of the transitions between bands has local peaks of 84 at 1.0 eV and 9.9 at 4.2 eV. For light polarised across c, the ε₂ of the transitions between bands is already over 1 at 0.3 eV, the lowest energy that is looked at, so no onset is given. A clear window, in which it stays under 1 just above the plasmon, is looked for only where the plasmon lies under 5 eV.", "Between 0.5 and 5 eV, a small sphere of it in water absorbs with its most prominent peak at 3.45 eV, where its cross-section for each volume is 43 μm² per μm³ and ε is −0.93 + 7.6i. The sphere's plasmon needs ε₁ near −3.5 and a small ε₂.", "The remaining notes are on the crystal's structure and ground state.", "The magnetic order is undecided, since the lowest states are too close to rank with confidence. DFT often gives a metal weak moments that the real one lacks, so this one's may not be real."]}, "run_times": {"this_property": ["r²SCAN single point with independent-particle optics (12 atoms, 600 k-points, 300-point k-mesh for the optics, 197 bands, k·p interpolation between the k-points, spin-polarised): 1.7 min on 16 vCPUs (AMD EPYC)."]}}